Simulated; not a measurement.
{"material": "Fd-3m Fe₃O₄(100) on Cmcm ZrSi₂(010)", "family": "joints between two conductors", "design": {"substrate": "ZrSi2", "film": "Fe3O4", "fit": 1}, "method": "One abrupt interface between two stoichiometric slabs in vacuum, at 0 K, with the film strained to the substrate. Indices are on the axes of each space group's standard setting. Each crystal was relaxed beforehand in r²SCAN+rVV10 in VASP. The learned potential PET-MAD ranked its faces and endings, and with D3 chose the arrangement, and but for magnetic metals and some other magnets set the film's thinning and inner displacements and each slab's far face, which DFT holds as they are. r²SCAN+rVV10 in our DFT code (PAW, 480 eV, dipole correction) relaxed up to 6 Å on each side of the interface, and the same atoms of each slab alone, for up to three pairs of endings. The values are those of the pair with the highest work of separation less the cost of its two cuts, which is the potential's less what the bare slabs gain in DFT.", "check_against_measurements": {"summary": "The works were compared with published values for 30 pairs. The 6 pairs of solid elements, whose values rest on estimated surface energies, were 0.27 J/m² off (root mean square), but the 24 of a metal on a carbide, nitride or boride, mostly measured as liquid drops and then raised by 28% (the median by which the solid metals' calculated surface energies exceed their liquids' measured surface tensions), were 1.3 J/m² too high on average, and their differences hardly beat predicting none (1.15 against 1.26 J/m²). The work functions of 41 faces, nearly all of elements, were 0.31 eV off, and 0.11 eV too low on average. Works between other compounds, and the distance, are unchecked. About a fifth of the library was added after this comparison: most of its magnets, ordered alloys and semimetals, every crystal of over 24 atoms, and those with Pr, Nd or a noble gas.", "properties": {"work of separation": {"bar": "missed, with an error in a change of 1.18 J/m², against a bar of 0.45 and 1.44 for predicting no change", "least_change_taken_as_resolved": "1.45 J/m²"}, "contact potential": {"bar": "missed, with an error in a change of 0.41 eV, against a bar of 0.30 and 0.82 for predicting no change", "least_change_taken_as_resolved": "0.45 eV"}}}, "warnings": ["r²SCAN often makes a magnetic metal's moments too large, as it may Fe₃O₄'s.", "Nothing tests how far the two crystals would react in time, or whether this interface could be grown. Other faces, endings or oxygen contents can give very different values."], "caution": "Some of these results are doubtful; see the notes after them.", "substrate": {"formula": "ZrSi2", "space_group": "Cmcm", "lattice_lengths_A": [3.682, 14.811, 3.664], "face": "(010)", "cells_in_the_ending": 1, "outer_planes_before_relaxing": "Zr, Si at 0.8 Å, Si at 2.3 Å", "on_the_relaxed_bare_face": "each element's outermost atom lies at a depth of 0.0 Å for Si and 1.0 Å for Zr", "bare_work_function_eV": 3.95}, "film": {"formula": "Fe3O4", "space_group": "Fd-3m", "lattice_lengths_A": [8.33, 8.33, 8.33], "face": "(100)", "cells_in_the_ending": 1, "outer_planes_before_relaxing": "Fe, Fe₂O₄ at 1.0 Å, Fe at 2.1 Å", "on_the_relaxed_bare_face": "each element's outermost atom lies at a depth of 0.0 Å for O and 0.0 Å for Fe", "note": "The lattice lengths are the unstrained crystal's, and the bare levels the strained film's.", "bare_work_function_eV": 3.83}, "fit": "2 cells of Fe₃O₄(100) on 5 of ZrSi₂(010), with [010] along [10-2], in 67.4 Å² and 144 atoms; the film is strained by −1.2% and −1.7% in the plane and +1.6% along its normal", "values": {"work_of_separation_J_per_m2": 2.06, "shortest_distance_across_A": 2.05, "contact_potential_eV": -0.13}, "standard_errors": {}, "definitions": {"work_of_separation_J_per_m2": "The energy to part the interface into two relaxed slabs, with the film still strained.", "shortest_distance_across_A": "The shortest distance between an atom of the substrate and one of the film.", "contact_potential_eV": "The film's work function less the substrate's, on the bare faces that join."}, "search": ["the learned potential PET-MAD, with D3's dispersion, relaxed 48 placings of 6 pairs of endings, and has a work of separation of 2.88 J/m² for this one", "ZrSi₂ ends, before relaxing and in one cell of its face, in Zr, Si at 0.8 Å, Si at 2.3 Å", "Fe₃O₄ ends, before relaxing and in one cell of its face, in Fe, Fe₂O₄ at 1.0 Å, Fe at 2.1 Å", "the potential has no spin, and was given V in place of Fe", "in the search, magnetic Fe₃O₄ kept its bulk's structure throughout"], "other_endings": ["in the same DFT with ZrSi₂ ending in Si₂, Zr at 2.1 Å, Si at 2.9 Å, which ranks 0.15 J/m² behind: contact potential −1.60 eV and work of separation 1.90 J/m², with a bare work function of 5.43 eV for ZrSi₂ and Fe–Si nearest across (its joined cell's furthest atom, of Fe, moved 0.34 Å)", "in the same DFT with ZrSi₂ ending in Si, Zr at 0.8 Å, Si₂ at 2.9 Å, which ranks 0.23 J/m² behind: contact potential −0.45 eV and work of separation 1.70 J/m², with a bare work function of 4.28 eV for ZrSi₂ and O–Si nearest across (its joined cell's furthest atom, of Si, moved 0.57 Å)"], "bonding": "shortest distance across 2.05 Å (O–Zr, the film's atom first); contacts within 1.17 times their covalent radii and 0.7 Å of both atoms' shortest: O–Zr 8.9 per nm² at 2.05–2.19 Å, Fe–Si 7.4 per nm² at 2.44–2.65 Å, Fe–Zr 5.9 per nm² at 2.54–2.82 Å", "magnetism": ["bulk Fe₃O₄ is ferrimagnetic, with 3.8 µB on Fe (opposed) and 3.8 µB on Fe and 4.0 µB for each formula unit, which came lowest from 7 collinear starts in VASP's r²SCAN before it was relaxed, by 116 meV for each magnetic atom; longer and non-collinear orders weren't tried, and the real crystal's may differ", "in our DFT code's spheres, which differ from VASP's, its magnetic atoms nearest the interface have 2.3 to 3.2 µB on Fe, against 3.1 to 3.5 µB on Fe at the bare face; inside the slab they have 3.5 µB on Fe", "with spins started as in the bulk, the joined cell has 53.1 µB, and its parts 52.0"], "moments_of_the_structures_atoms_bohr_magnetons": [-0.01, -0.0, -0.0, 0.0, 0.0, 0.0, 0.0, 0.0, 0.01, 0.01, 0.02, 0.08, -0.01, -0.0, -0.01, 0.0, 0.0, -0.0, 0.0, 0.01, -0.0, 0.02, 0.03, -0.01, -0.0, -0.0, -0.0, 0.0, 0.0, 0.0, 0.0, 0.01, 0.02, -0.0, 0.01, -0.09, -0.0, -0.0, -0.0, 0.0, -0.0, 0.0, -0.0, 0.0, -0.01, 0.02, 0.02, -0.01, -0.0, -0.0, -0.0, -0.0, -0.0, 0.0, -0.0, 0.0, 0.0, 0.01, 0.01, -0.04, 0.06, 0.06, 3.77, 3.77, 0.48, 0.48, -3.51, 0.12, 0.12, 3.72, 3.72, 0.14, 0.14, -3.5, 0.08, 0.08, 3.65, 3.65, 0.08, 0.05, -3.48, 0.07, 0.05, 3.46, 3.55, 0.06, 0.05, -3.52, 0.1, 0.05, 3.36, 3.49, 0.04, 0.07, -3.49, 0.06, 0.07, 3.21, 3.22, -0.02, 0.02, -2.3, 0.06, 0.07, 3.77, 3.77, 0.48, 0.48, -3.51, 0.12, 0.11, 3.73, 3.72, 0.14, 0.13, -3.5, 0.07, 0.08, 3.54, 3.61, 0.06, 0.07, -3.49, 0.07, 0.05, 3.54, 3.53, 0.08, 0.08, -3.51, 0.07, 0.11, 3.45, 3.66, 0.05, 0.04, -3.14, 0.11, 0.03, 3.32, 3.25, 0.06, 0.05, -2.52], "structure": {"cell_A": [[-7.327, 3.682, 0.0], [-3.664, -7.364, 0.0], [0.0, 0.0, 40.32]], "symbols": "Si Si Zr Si Si Zr Si Si Zr Si Si Zr Si Si Zr Si Si Zr Si Si Zr Si Si Zr Si Si Zr Si Si Zr Si Si Zr Si Si Zr Si Si Zr Si Si Zr Si Si Zr Si Si Zr Si Si Zr Si Si Zr Si Si Zr Si Si Zr O O Fe Fe O O Fe O O Fe Fe O O Fe O O Fe Fe O O Fe O O Fe Fe O O Fe O O Fe Fe O O Fe O O Fe Fe O O Fe O O Fe Fe O O Fe O O Fe Fe O O Fe O O Fe Fe O O Fe O O Fe Fe O O Fe O O Fe Fe O O Fe O O Fe Fe O O Fe", "substrate_atoms": 60, "positions_from_the_learned_potential_A": [[-6.42, -1.85, 7.24], [-4.58, -3.68, 7.24], [-4.58, -1.84, 9.42], [-6.41, -3.68, 10.16], [-4.58, -0.0, 11.72], [-6.41, -1.84, 12.51], [-6.41, -0.0, 14.65], [-4.58, -1.84, 14.65], [-4.6, -3.64, 16.8], [-6.35, -1.87, 17.85], [-4.91, -2.83, 19.51], [-6.64, -1.34, 20.79], [-6.42, 1.84, 7.24], [-4.58, 0.0, 7.24], [-4.58, 1.84, 9.42], [-6.41, -0.0, 10.16], [-8.24, -3.68, 11.72], [-6.41, 1.84, 12.51], [-10.07, -3.68, 14.65], [-4.58, 1.84, 14.65], [-4.59, 0.02, 16.86], [-6.22, 1.93, 17.77], [-5.35, 0.9, 19.84], [-10.32, -3.46, 20.11], [-2.75, -1.85, 7.24], [-8.24, 0.0, 7.24], [-8.24, 1.84, 9.42], [-2.75, -3.68, 10.16], [-0.92, -0.0, 11.72], [-2.75, -1.84, 12.51], [-2.75, -0.0, 14.65], [-0.92, -1.84, 14.65], [-8.24, 0.02, 16.81], [-2.83, -1.83, 17.85], [-8.12, 1.78, 19.13], [-2.74, -0.17, 20.11], [-6.42, -5.53, 7.24], [-0.91, 0.0, 7.24], [-4.58, -5.53, 9.42], [-2.75, -0.0, 10.16], [-4.58, -3.68, 11.72], [-6.41, -5.52, 12.51], [-6.41, -3.68, 14.65], [-4.58, -5.52, 14.65], [-0.89, -0.1, 16.8], [-6.34, -5.61, 17.28], [-4.83, -5.38, 19.21], [-7.34, -4.4, 19.39], [-2.75, -5.53, 7.24], [-8.24, -3.68, 7.24], [-8.24, -1.84, 9.42], [-10.08, -3.68, 10.16], [-8.24, -0.0, 11.72], [-2.75, -5.52, 12.51], [-2.75, -3.68, 14.65], [-8.24, -1.84, 14.65], [-8.28, -3.63, 16.67], [-2.89, -5.51, 17.55], [-8.39, -2.01, 18.91], [-2.54, -3.77, 19.81], [-6.04, -3.06, 33.08], [-5.15, -5.72, 33.08], [-6.97, -4.85, 33.04], [-4.22, -3.93, 33.04], [-2.41, -4.8, 33.0], [-3.29, -2.14, 33.0], [-1.01, 0.21, 31.98], [-4.17, -3.91, 30.96], [-7.02, -4.87, 30.96], [-8.8, -3.93, 30.92], [-4.22, 0.67, 30.92], [-2.44, -0.26, 30.88], [-10.58, -2.99, 30.88], [-5.59, -4.39, 29.87], [-9.7, -1.22, 28.85], [-3.32, -2.04, 28.85], [-10.63, -3.01, 28.81], [-2.39, -0.25, 28.81], [-6.07, -2.96, 28.77], [-5.12, -5.82, 28.77], [-2.85, -3.47, 27.75], [-2.34, -0.23, 26.73], [-3.36, -6.71, 26.73], [-5.14, -5.77, 26.69], [-6.05, -3.01, 26.69], [-4.27, -3.95, 26.65], [-6.92, -4.83, 26.65], [-3.76, -0.71, 25.64], [-6.04, -3.06, 24.62], [-5.15, -5.72, 24.62], [-6.97, -4.85, 24.58], [-4.22, -3.93, 24.58], [-2.41, -4.8, 24.54], [-8.78, -3.98, 24.54], [-1.01, 0.21, 23.52], [-4.17, -3.91, 22.5], [-7.02, -4.87, 22.5], [-8.8, -3.93, 22.46], [-4.22, 0.67, 22.46], [-2.44, -0.26, 22.42], [-10.58, -2.99, 22.42], [-5.59, -4.39, 21.41], [-7.87, 2.46, 33.08], [-6.99, -0.19, 33.08], [-8.8, 0.67, 33.04], [-6.05, 1.59, 33.04], [-4.24, 0.73, 33.0], [-8.78, -3.98, 33.0], [-6.51, -1.63, 31.98], [-6.0, 1.61, 30.96], [-1.52, -3.03, 30.96], [-3.3, -2.09, 30.92], [-9.72, -1.17, 30.92], [-7.94, -2.1, 30.88], [-5.08, -1.15, 30.88], [-7.43, 1.13, 29.87], [-4.2, 0.62, 28.85], [-8.82, -3.88, 28.85], [-5.14, -1.17, 28.81], [-7.88, -2.09, 28.81], [-0.57, -1.11, 28.77], [-6.95, -0.3, 28.77], [-4.68, 2.05, 27.75], [-7.83, -2.07, 26.73], [-5.19, -1.18, 26.73], [-6.97, -0.25, 26.69], [-7.88, 2.51, 26.69], [-6.1, 1.58, 26.65], [-8.75, 0.69, 26.65], [-9.26, -2.55, 25.64], [-7.87, 2.46, 24.62], [-6.99, -0.19, 24.62], [-8.8, 0.67, 24.58], [-6.05, 1.59, 24.58], [-4.24, 0.73, 24.54], [-3.29, -2.14, 24.54], [-6.51, -1.63, 23.52], [-6.0, 1.61, 22.5], [-1.52, -3.03, 22.5], [-3.3, -2.09, 22.46], [-9.72, -1.17, 22.46], [-7.94, -2.1, 22.42], [-5.08, -1.15, 22.42], [-7.43, 1.13, 21.41]], "relaxed_positions_A": [[-6.42, -1.85, 7.24], [-4.58, -3.68, 7.24], [-4.58, -1.84, 9.42], [-6.41, -3.68, 10.16], [-4.58, 0.0, 11.72], [-6.41, -1.84, 12.51], [-6.41, 0.0, 14.65], [-4.58, -1.84, 14.65], [-4.6, -3.69, 16.79], [-6.34, -1.89, 17.79], [-4.64, -2.46, 19.39], [-6.33, -1.13, 20.91], [-6.42, 1.84, 7.24], [-4.58, 0.0, 7.24], [-4.58, 1.84, 9.42], [-6.41, -0.0, 10.16], [-8.24, -3.68, 11.72], [-6.41, 1.84, 12.51], [-10.07, -3.68, 14.65], [-4.58, 1.84, 14.65], [-4.59, -0.02, 16.8], [-6.29, 1.87, 17.56], [-5.34, 1.18, 19.68], [-10.23, -3.52, 19.96], [-2.75, -1.85, 7.24], [-8.24, 0.0, 7.24], [-8.24, 1.84, 9.42], [-2.75, -3.68, 10.16], [-0.92, 0.0, 11.72], [-2.75, -1.84, 12.51], [-2.75, 0.0, 14.65], [-0.92, -1.84, 14.65], [-8.26, 0.0, 16.81], [-2.79, -1.87, 17.75], [-8.07, 1.81, 19.02], [-2.72, -0.08, 19.87], [-6.42, -5.53, 7.24], [-0.91, 0.0, 7.24], [-4.58, -5.53, 9.42], [-2.75, -0.0, 10.16], [-4.58, -3.68, 11.72], [-6.41, -5.52, 12.51], [-6.41, -3.68, 14.65], [-4.58, -5.52, 14.65], [-0.92, -0.01, 16.79], [-6.45, -5.56, 17.64], [-4.69, -5.28, 19.25], [-7.14, -4.17, 19.82], [-2.75, -5.53, 7.24], [-8.24, -3.68, 7.24], [-8.24, -1.84, 9.42], [-10.08, -3.68, 10.16], [-8.24, 0.0, 11.72], [-2.75, -5.52, 12.51], [-2.75, -3.68, 14.65], [-8.24, -1.84, 14.65], [-8.26, -3.62, 16.73], [-2.84, -5.49, 17.67], [-8.28, -1.89, 19.04], [-2.37, -3.61, 20.04], [-5.95, -2.88, 33.04], [-5.07, -5.53, 33.04], [-6.88, -4.66, 33.0], [-4.14, -3.74, 33.0], [-2.32, -4.61, 32.96], [-3.2, -1.96, 32.96], [-0.93, 0.4, 31.94], [-4.08, -3.73, 30.92], [-6.94, -4.68, 30.92], [-8.71, -3.74, 30.88], [-4.14, 0.86, 30.88], [-2.36, -0.08, 30.84], [-10.49, -2.81, 30.84], [-5.51, -4.2, 29.83], [-9.61, -1.04, 28.81], [-3.24, -1.85, 28.81], [-10.55, -2.82, 28.77], [-2.3, -0.06, 28.77], [-5.98, -2.77, 28.73], [-5.03, -5.64, 28.73], [-2.76, -3.28, 27.71], [-2.24, -0.05, 26.68], [-3.25, -6.49, 26.71], [-5.05, -5.56, 26.49], [-5.92, -2.79, 26.72], [-4.18, -3.75, 26.63], [-6.83, -4.65, 26.64], [-3.63, -0.49, 25.49], [-5.85, -3.03, 24.61], [-4.98, -5.68, 24.4], [-6.77, -4.76, 24.6], [-4.06, -3.88, 24.62], [-2.23, -4.62, 24.53], [-8.63, -3.78, 24.45], [-0.95, 0.31, 23.19], [-3.87, -3.83, 22.62], [-6.84, -4.59, 21.92], [-8.59, -3.66, 22.45], [-4.17, 0.99, 22.05], [-2.4, -0.14, 21.98], [-10.43, -2.94, 22.02], [-5.07, -3.93, 21.28], [-7.78, 2.65, 33.04], [-6.9, -0.01, 33.04], [-8.71, 0.86, 33.0], [-5.97, 1.78, 33.0], [-4.15, 0.91, 32.96], [-8.7, -3.8, 32.96], [-6.43, -1.44, 31.94], [-5.92, 1.8, 30.92], [-1.44, -2.84, 30.92], [-3.22, -1.9, 30.88], [-9.63, -0.98, 30.88], [-7.85, -1.92, 30.84], [-5.0, -0.97, 30.84], [-7.34, 1.32, 29.83], [-4.12, 0.81, 28.81], [-8.73, -3.69, 28.81], [-5.05, -0.98, 28.77], [-7.8, -1.9, 28.77], [-0.49, -0.93, 28.73], [-6.87, -0.11, 28.73], [-4.59, 2.24, 27.71], [-7.69, -1.86, 26.68], [-5.03, -0.97, 26.64], [-6.83, -0.02, 26.68], [-7.81, 2.71, 26.56], [-6.01, 1.8, 26.56], [-8.66, 0.89, 26.65], [-9.12, -2.4, 25.62], [-7.74, 2.69, 24.45], [-6.91, 0.11, 24.6], [-8.7, 0.93, 24.64], [-5.91, 1.81, 24.45], [-4.08, 0.95, 24.38], [-3.11, -1.93, 24.41], [-6.34, -1.45, 23.78], [-5.95, 1.88, 22.47], [-1.57, -3.02, 22.0], [-3.36, -1.93, 22.31], [-9.49, -1.26, 22.51], [-7.64, -1.88, 22.36], [-4.99, -0.84, 22.45], [-7.3, 1.36, 21.3]], "largest_force_eV_per_A": 0.103}, "notes_on_the_results": {"warnings": ["The joined cell has rearranged, moving an atom of Zr in ZrSi₂ by 1.5 Å, and another search could end elsewhere.", "Alone, the slab of ZrSi₂ has rearranged, moving an atom of Si by 1.6 Å. Its bare levels are that slab's, and the work is measured against it.", "Relaxation hadn't settled in the joined cell (0.10 eV/Å)."]}, "run_times": ["structure search with the learned potential PET-MAD and D3 (144 atoms): 301 s on 16 vCPUs (AMD EPYC).", "r²SCAN+rVV10 relaxation of a slab in our DFT code, 8 runs (60 to 144 atoms): 28 to 3,697 s each on 16 vCPUs (AMD EPYC, Intel Xeon).", "r²SCAN+rVV10 single point of a slab in our DFT code, 3 runs (144 atoms): 337 to 823 s each on 60 vCPUs (AMD EPYC, Intel Xeon).", "r²SCAN+rVV10 single point of a slab in our DFT code, 4 runs (60 to 84 atoms): 15 to 228 s each on 16 vCPUs (AMD EPYC, Intel Xeon).", "r²SCAN+rVV10 relaxation of a slab in our DFT code, 3 runs (144 atoms): 3,822 to 4,877 s each on 16 vCPUs (Intel Xeon)."]}